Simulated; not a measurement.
{"formula": "CrTa3(PO4)6", "space_group": "R3", "property": "Bader charges", "method": {"name": "r²SCAN+U (U = 1 eV on Cr), with Bader's analysis of the density", "program": "our DFT code", "known_error": "In our tests on over 100 crystals, our DFT code's and VASP's mean charges of an element differed by 0.01 e in the median, and by about 0.3 e at most, in perchlorates, where our DFT code's match a calculation with all the electrons."}, "notes": ["Sites are numbered by element in the order of the structure's list, and are given only where an element's atoms differ by 0.05 e or more.", "A Bader charge is not an oxidation state: in a salt it's usually smaller, and in an alloy it also counts how the atoms share the space.", "Our own script averages the atoms' charges, and gives any maximum of the density on a bond between two like atoms of a non-metal or metalloid to those atoms.", "The values leave out spin–orbit coupling.", "The remaining notes are on the crystal's structure and ground state.", "In our tests on oxides, the gap in r²SCAN with a U missed measured ones by 0.5 eV on average, and was about as often too wide as too narrow.", "r²SCAN+U can choose the wrong magnetic order, or give one to a crystal that really has none."], "caution": "The crystal's structure or ground state is in some doubt; see the notes after the results.", "structure": {"cell": {"a": 8.597, "c": 22.245}, "sites": [["Cr", "3a", 0, 0, 0.0007], ["Ta", "3a", 0, 0, 0.2158], ["Ta", "3a", 0, 0, 0.4986], ["Ta", "3a", 0, 0, 0.7132], ["P", "9b", 0.0041, 0.2795, 0.104], ["P", "9b", 0.0078, 0.7176, 0.6073], ["O", "9b", 0.0115, 0.8194, 0.2649], ["O", "9b", 0.0155, 0.8235, 0.5504], ["O", "9b", 0.0492, 0.2107, 0.7608], ["O", "9b", 0.0576, 0.2098, 0.0511], ["O", "9b", 0.1525, 0.4749, 0.1158], ["O", "9b", 0.1608, 0.4725, 0.8289], ["O", "9b", 0.1818, 0.7223, 0.6156], ["O", "9b", 0.1749, 0.7113, 0.3272]], "relaxed_in": "r²SCAN+U (U = 1 eV on Cr)", "starting_structure": "a guess, made by putting other elements into another crystal's structure, and relaxing or resizing it with learned potentials"}, "values": {"mean_charges_e": {"Cr": 2.06, "Ta": 3.18, "P": 3.92, "O": -1.46}, "charges_of_unlike_sites_e": {"O1": -1.44, "O2": -1.46, "O3": -1.44, "O4": -1.5, "O5": -1.45, "O6": -1.47, "O7": -1.49, "O8": -1.46}, "mean_basin_volumes_Å3": {"Cr": 7.5, "Ta": 8.9, "P": 2.8, "O": 16.2}}, "ground_state": {"method": "r²SCAN+U", "program": "our DFT code", "energy_above_hull_meV_per_atom": 0, "magnetic_order": "ferromagnetic", "kind_of_order_is_decided_in_this_method": false}, "notes_on_the_results": {"notes": ["The basins leave out 7% of the cell, where the density is under 0.001 electrons per bohr³.", "The remaining notes are on the crystal's structure and ground state.", "The magnetic order is undecided, since the lowest states are too close to rank with confidence. The spins lie 8.6 Å or more apart and hardly couple, so they would be paramagnetic at all but the lowest temperatures."]}, "run_times": {"this_property": ["Our DFT code, r²SCAN+U single point with Bader charges (34 atoms, 98 k-points, spin-polarised): 55 s on 16 vCPUs (AMD EPYC)."]}}